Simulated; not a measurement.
{"formula": "Nb2O5", "space_group": "C2/c", "property": "barrier to an ion's migration", "of": {"ion": "O", "charge": -2, "mechanism": "vacancy", "path": "the easiest that leads in all three directions"}, "method": {"name": "r²SCAN in a supercell, on paths from nudged elastic bands in the learned potential PET-MAD", "program": "The DFT code, with UPET 0.3.1 and ASE 3.30 for the paths", "known_error": "For doubly charged ions in crystals without moments we have compared only four barriers with measurements, which plain r²SCAN missed by 0.1 to 0.3 eV, three of them too low."}, "notes": ["The barrier is the least energy, above the lowest form of one isolated vacancy, at which the hops that were found join into one network in three directions. The energy to make the vacancy, its binding to other defects, and zero-point motion are left out.", "The supercell has 84 atoms and repeats every 10.4 Å, with the crystal's lattice held. The vacancy is made by removing O²⁻, against a uniform background charge, so no polaron goes with it.", "The potential's own values and the size corrections come from structures that the learned potential PET-MAD relaxed and DFT didn't. The potential was trained on r²SCAN, and has no notion of charge.", "Each energy has its own size correction, for the strain between the defect and its periodic copies, which the potential finds in a cell of 252 atoms. By a sum over point charges, the charge's interaction with its copies makes the barrier too high by about 0.4 eV divided by the static permittivity, which wasn't calculated.", "An element's sites are numbered in the order in which the structure lists them.", "Fixed settings of the search for hops, unless a run says otherwise: BFGS relaxes the defect's forms to 0.015 eV/Å or for 150 steps, whichever comes first. A band starts with 5 to 9 images between its ends, and has springs of 1 eV/Å² and the improved tangent. FIRE moves it to 0.3 eV/Å or for 25 steps, and then, with its top image climbing and looser limits for the others, to 0.04 eV/Å or for 80 steps. A band that passes a resting place is split there. A top image that hasn't settled is then moved on its own, by BFGS. A hop is given up if its ends relax to other places, if over 0.12 eV/Å is left on its top image, or if an atom jumps over 2.2 Å between images. In a larger cell BFGS relaxes each form and saddle to 0.01 eV/Å or for 110 steps, with a saddle kept from moving along its band. Any band still running 120 minutes into the search is stopped, and so is any relaxation at 180 minutes.", "Fixed settings of DFT's correction of a hop: it takes up to 10 quasi-Newton steps, which start from the potential's force constants and move no atom over 0.2 Å. They end once the next is predicted to change the energy by under 0.02 eV, or 0.06 after the last that is allowed, and that change is added. A saddle whose first forces reach 0.15 eV/Å (rms) is also tested by a step off it.", "The remaining notes are on the crystal's structure and ground state.", "In a wide-gap oxide of Ti, V, Nb, Ta, Mo or W, the gap in r²SCAN is typically 0 to 15% below the measured edge of absorption, by our tests."], "caution": "Some of these results are doubtful; see the notes after them.", "values": {"barrier_in_all_three_directions_eV": 1.6, "hops_calculated_in_DFT": [{"between": "O2 and O2", "length_Å": 2.84, "direction": "in the bc plane", "saddle_above_the_lowest_form_eV": 1.27}, {"between": "O2 and O1", "length_Å": 2.87, "saddle_above_the_lowest_form_eV": 1.6}, {"between": "O2 and O1", "length_Å": 2.73, "saddle_above_the_lowest_form_eV": 1.78}], "neighbours_of_the_moving_ion": {"at_the_limiting_saddle": "1 Nb at 1.73 Å and 4 O at 2.51 to 2.69 Å", "nearest_other_atom_there": "Nb at 3.14 Å", "nearest_Nb_there_had_they_not_moved": "1.37 Å", "nearest_Nb_when_it_is_on_its_lattice_site": "2 at 1.91 Å"}, "size_correction_in_the_barrier_eV": 0.01, "by_the_learned_potential_alone": {"barrier_in_all_three_directions_eV": 1.65, "energies_along_the_limiting_hop_without_size_correction_eV": [0.0, 0.24, 1.11, 1.64, 1.42, 0.97, 0.67], "limiting_hop_bows_by_Å": 0.2}}, "structure": {"cell": {"a": 12.795, "b": 4.893, "c": 5.578, "beta": 104.56}, "sites": [["Nb", "8f", 0.1403, 0.2423, 0.251], ["O", "4e", 0, 0.1057, 0.25], ["O", "8f", 0.1099, 0.4453, 0.9733], ["O", "8f", 0.2055, 0.07, 0.628]], "relaxed_in": "r²SCAN", "starting_structure": "a measured one from the Crystallography Open Database"}, "ground_state": {"method": "r²SCAN", "program": "dft", "energy_above_hull_meV_per_atom": 0, "magnetic_order": "none"}, "notes_on_the_results": {"notes": ["As the potential relaxes it, without DFT, the vacancy is lowest at O2. It is 0.53 eV higher at O3 and 0.75 eV higher at O1.", "The path also needs 2 other kinds of hop, with lower saddles, which this calculation left to the potential.", "On the potential's vacancy and saddle, r²SCAN found forces of 0.14 eV/Å (rms). Relaxing them in r²SCAN moved atoms by up to 0.04 Å. That took 1 step for the vacancy and 1 step for the saddle.", "The easiest path, which crosses the crystal in the bc plane, takes 1.27 eV, by a calculation that rests partly on structures which only the potential relaxed.", "In the supercell the potential has 1.22 eV for the saddle that limits its own easiest path, and on the same structures, with no atom moved, a second potential, PET-OMat, has 1.35 eV.", "The search follows a limited number of forms and hops, and can miss a lower path. Of 23 candidate hops, 10 were followed to a saddle, and 1 of those proved to be several hops in a row."]}, "run_times": {"this_property": ["The learned potential PET-MAD, relaxations and nudged elastic bands for a vacancy's hops (83 atoms, at least 10 paths, minima and saddles relaxed again with 251 atoms): 23 min on 16 vCPUs (AMD EPYC).", "The learned potential PET-MAD, finite-difference Hessian to precondition DFT's steps, 4 runs (83 atoms): 59 to 88 s each on 4 vCPUs (AMD EPYC), summing to 4.8 min.", "r²SCAN single point, 8 runs (83 atoms, 1 k-point, charged cell): 36 to 70 s each on 4 vCPUs, summing to 6.5 min.", "Together these used 6.8 vCPU-hours."]}}